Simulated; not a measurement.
{"formula": "Cu2C5NH4SCl", "space_group": "Pc", "property": "orbital make-up of the electronic states", "method": {"name": "r²SCAN, with Löwdin's projections of the states", "program": "our DFT code", "known_error": "In our tests on 61 crystals, our DFT code and VASP agreed within 0.05 eV on a centre and 1 point on a share nine times in ten, but another choice of orbitals often changes a share by 10 to 60% of itself, and typically moves a centre by 0.1 eV, or by 0.3 for an early metal's d and 0.7 for a metal's p."}, "notes": ["Our DFT code projects the states on free atoms' orbitals, made orthogonal by Löwdin's method, and our own script averages over energy, so counts and shares are approximate.", "A shell's centre is the mean energy of the middle 80% of its filled states, over all its element's atoms, and its marks are the means around their 10% and 90% points. Its count includes its share of the bonds, so a formally empty shell has one too.", "Energies are from the valence-band top, and states are counted down to −12 eV. A shell may have gaps between its marks, so its centre is a mean and needn't be a level. Weight in a distant band can pull a mark far out, and the centre too.", "The shares of the highest filled and the lowest empty state are means over any states that are degenerate with them. Those within 0.3 eV can differ, since a flatter band nearby can outweigh that state.", "The rest of the states lies in shells that aren't named, such as most elements' outer s, or in no orbital, as between the atoms. Most metals' empty p shells aren't projected on, so their neighbours' counts and shares take in part of that weight.", "The remaining notes are on the crystal's structure and ground state.", "r²SCAN binds monovalent Cu in halides too weakly against divalent Cu and the metal, by 0.3 to 0.5 eV for each Cu atom in our tests against measurement. So it makes the real CuCl, CuBr and CuI unstable, and halides with less Cu too stable.", "r²SCAN puts Cu's and Ag's filled d levels too high, so such a compound's gap is typically 0.6 to 1.1 eV too narrow, and can close."], "caution": "Some of these results are doubtful; see the notes after them.", "values": {"filled_shells": {"N 2p": {"electrons_per_atom": 3.3, "centre_eV": -5.77, "lower_mark_eV": -9.0, "upper_mark_eV": -2.6}, "H 1s": {"electrons_per_atom": 0.6, "centre_eV": -7.27, "lower_mark_eV": -10.2, "upper_mark_eV": -4.9}, "Cu 3d": {"electrons_per_atom": 9.8, "centre_eV": -1.62, "lower_mark_eV": -3.5, "upper_mark_eV": -0.7}, "C 2p": {"electrons_per_atom": 2.6, "centre_eV": -6.3, "lower_mark_eV": -9.9, "upper_mark_eV": -3.0}, "S 3p": {"electrons_per_atom": 4.5, "centre_eV": -4.73, "lower_mark_eV": -7.5, "upper_mark_eV": -0.8}, "Cl 3p": {"electrons_per_atom": 5.6, "centre_eV": -4.19, "lower_mark_eV": -5.4, "upper_mark_eV": -1.5}}, "shares_within_0.3_eV_of_the_valence_band_top_percent": {"Cu 3d": 57, "S 3p": 24, "Cl 3p": 8, "C 2p": 6, "N 2p": 3, "the rest": 3}, "shares_within_0.3_eV_of_the_conduction_band_bottom_percent": {"C 2p": 59, "N 2p": 22, "Cu 3d": 3, "S 3p": 2, "Cl 3p": 1, "the rest": 12}, "shares_of_the_highest_filled_state_percent": {"Cu 3d": 54, "S 3p": 26, "Cl 3p": 9, "C 2p": 7, "N 2p": 3, "the rest": 2}, "shares_of_the_lowest_empty_state_percent": {"C 2p": 56, "N 2p": 20, "Cu 3d": 4, "S 3p": 1, "Cl 3p": 1, "the rest": 17}}, "structure": {"cell": {"a": 3.882, "b": 7.864, "c": 11.383, "beta": 93.38}, "sites": [["N", "2a", 0, 0.2399, 0], ["H", "2a", 0.1807, 0.3729, 0.3918], ["H", "2a", 0.217, 0.3178, 0.8479], ["H", "2a", 0.7166, 0.4919, 0.2127], ["H", "2a", 0.7776, 0.1915, 0.1576], ["Cu", "2a", 0.0265, 0.0065, 0.468], ["Cu", "2a", 0.4407, 0.1248, 0.6734], ["C", "2a", 0.0864, 0.466, 0.4523], ["C", "2a", 0.1075, 0.3621, 0.9281], ["C", "2a", 0.83, 0.4592, 0.131], ["C", "2a", 0.8628, 0.2908, 0.1001], ["C", "2a", 0.9465, 0.4146, 0.5568], ["S", "2a", 0.9274, 0.199, 0.6001], ["Cl", "2a", 0.4499, 0.0492, 0.3305]], "relaxed_in": "r²SCAN", "starting_structure": "a measured one from the Crystallography Open Database"}, "ground_state": {"method": "r²SCAN", "program": "our DFT code", "energy_above_hull_meV_per_atom": 238, "magnetic_order": "none"}, "notes_on_the_results": {"notes": ["What a shell has below the lowest energy that is counted, as in the 2s bands of N, O and F, is left out, so its count can be short. That limit may run through a band here, so the marks and centres of H 1s may depend on it."]}, "run_times": {"this_property": ["Our DFT code, r²SCAN single point with density of states (28 atoms, 84 k-points, 490-point k-mesh for the density of states): 85 s on 16 vCPUs (AMD EPYC)."]}}